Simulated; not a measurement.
{"formula": "PtSO4", "space_group": "P4_2/m", "property": "Seebeck coefficient against doping and temperature", "of": {"carriers": "holes"}, "method": {"name": "Boltzmann equation at a constant relaxation time, on r²SCAN's bands with spin–orbit coupling", "program": "The DFT code and BoltzTraP2 26.3.1", "known_error": "In our only tests with gaps over 1 eV in r²SCAN, on three oxides and TiCoSb, whose gaps reach 2.2 eV, it fell short of all 14 measured coefficients, typically by a third. Our checks add no k-points between the lines that a note describes, so a value can occasionally be off by several times what they show, above all where many bands cross near an edge, as in a supercell."}, "notes": ["Each mass is that of one parabolic band with as many holes and the same conductivity or Seebeck coefficient.", "The values without an axis are for grains of all orientations side by side.", "While one sign of carrier conducts, the coefficient depends on how the relaxation time changes with energy, and not on its length. The second set of values has scattering in proportion to the density of states, which in doped crystals missed measurements by more, nearly always falling short, and sometimes had the wrong sign.", "Doping only moves the Fermi level in the static crystal's bands, which is crude at 10²¹ per cm³. Phonon drag and polarons are left out, and whether the crystal can be so doped or so heated isn't calculated.", "The remaining notes are on the crystal's structure and ground state.", "In our tests on compounds of Rh, Ir, Pd, Pt or Au with oxygen or a halogen, the gap in r²SCAN was typically 30 to 50% narrower than HSE06's, which may itself be too wide.", "With spin–orbit coupling a gap in r²SCAN is usually too narrow, so it needn't be nearer the real one than the gap without."], "caution": "Some of these results are doubtful; see the notes after them.", "values": {"net_doping_per_cm3": [1e+18, 1e+19, 1e+20, 1e+21], "seebeck_coefficient_microvolt_per_K": {"300 K": [716, 518, 324, 155], "600 K": [810, 611, 414, 220], "900 K": [845, 647, 448, 251]}, "seebeck_coefficient_with_scattering_by_density_of_states_microvolt_per_K": {"300 K": [623, 425, 234, 84], "600 K": [740, 542, 345, 162], "900 K": [798, 600, 402, 210]}, "seebeck_coefficient_by_axis_microvolt_per_K": {"a": {"300 K": [723, 525, 331, 159], "600 K": [812, 614, 416, 222], "900 K": [846, 648, 450, 252]}, "c": {"300 K": [658, 460, 266, 107], "600 K": [774, 576, 379, 195], "900 K": [828, 629, 432, 238]}}, "conductivity_over_relaxation_time_1e18_per_ohm_m_s": {"300 K": [0.0064, 0.064, 0.63, 5.6], "600 K": [0.0047, 0.047, 0.46, 4.3], "900 K": [0.0036, 0.036, 0.36, 3.4]}, "conductivity_over_relaxation_time_by_axis_1e18_per_ohm_m_s": {"a": {"300 K": [0.0086, 0.086, 0.85, 7.9], "600 K": [0.0065, 0.065, 0.65, 6.1], "900 K": [0.0051, 0.051, 0.5, 4.8]}, "c": {"300 K": [0.002, 0.019, 0.18, 1.2], "600 K": [0.00096, 0.0095, 0.094, 0.79], "900 K": [0.00065, 0.0065, 0.064, 0.59]}}, "fermi_level_below_the_valence_band_top_eV": {"300 K": [-0.14, -0.08, -0.02, 0.05], "600 K": [-0.36, -0.24, -0.12, 0.01], "900 K": [-0.6, -0.42, -0.24, -0.06]}, "conductivity_mass_in_electron_masses": {"300 K": [4.4, 4.4, 4.5, 5.0], "600 K": [6.0, 6.0, 6.1, 6.5], "900 K": [7.9, 7.9, 7.9, 8.3]}, "seebeck_mass_in_electron_masses": {"300 K": [5.6, 5.6, 5.7, 6.4], "600 K": [5.8, 5.8, 5.8, 5.7], "900 K": [5.1, 5.1, 5.1, 4.9]}, "highest_power_factor_over_relaxation_time_1e10_W_per_m_K2_s": {"300 K": 14, "600 K": 21, "900 K": 21}, "doping_at_that_power_factor_per_cm3": {"300 K": 1e+21, "600 K": 1e+21, "900 K": 1e+21}, "seebeck_coefficient_at_that_power_factor_microvolt_per_K": {"300 K": 155, "600 K": 220, "900 K": 251}, "gap_of_these_bands_eV": 2.48}, "structure": {"cell": {"a": 4.321, "c": 8.829}, "sites": [["Pt", "2c", 0, 0.5, 0], ["S", "2e", 0, 0, 0.25], ["O", "8k", 0.1874, 0.2173, 0.1571]], "relaxed_in": "r²SCAN", "starting_structure": "a calculated one from the Open Quantum Materials Database"}, "ground_state": {"method": "r²SCAN", "program": "dft", "energy_above_hull_meV_per_atom": 0, "magnetic_order": "none"}, "notes_on_the_results": {"notes": ["The bands have a gap of 2.48 eV, against a gap of 2.64 eV without spin–orbit coupling.", "Within 0.3 eV of their top, the valence bands have maxima at M (one valley), at M (one valley, 0.04 eV lower) and at X (2 valleys, 0.20 eV lower). Valleys with a barrier of under 15 meV between them count as one. Where two bands cross, the interpolation can make the crossing look like a valley.", "The sums count the calculated bands' states within 1.2 eV of the band edges, with BoltzTraP2's limit on the Fermi function's argument (fd._FD_XMAX) set to 60. For the second set, our script finds the mean squared velocity at each energy in bins of 0.005 meV, on up to eight randomly shifted k-meshes.", "BoltzTraP2 interpolated the bands from 203 k-points that symmetry leaves distinct, and misses further points near the edges by about 1 meV. The crystal's lattice planes lie up to 8.8 Å apart, so each k-point near a band edge was put on a line of 12 across the zone, at right angles to those planes. As a check, the sums were repeated with lines of half as many, and with a Fourier series that is smoother from one line to the next, each time with other random shifts. That changes the given tables of Seebeck coefficients and conductivities by 1% or less, with a coefficient's size taken as at least 86 μV/K and at most 500.", "The highest power factor is sought among the dopings of 10¹⁷ to 10²¹ per cm³ that give the coefficient the carriers' own sign, and leave the Fermi level within 0.5 eV of the gap. At 300, 600 and 900 K it is still rising at one of those limits.", "The remaining notes are on the crystal's structure and ground state.", "An estimate puts this formula's other structure higher. It rests on a stored DFT result in the DFT code's r²SCAN+rVV10, shifted by a fit to the scale of the DFT code's r²SCAN. Only the shift depends on a structure that a learned potential relaxed."]}, "run_times": {"this_property": ["r²SCAN+SOC single point with band energies, 2 runs (12 atoms, 64 k-points): 11 s (bands at 40 k-points) and 16 s (bands at 67 k-points) on 16 vCPUs (AMD EPYC).", "r²SCAN+SOC single point with band energies (12 atoms, 64 k-points, bands at 142 k-points): 99 s on 4 vCPUs (Intel Xeon).", "BoltzTraP2, band interpolation and Boltzmann transport, 3 runs (12 atoms, 8 bands): from 11 s (203 irreducible k-points) to 16 s (111 irreducible k-points) on 4 vCPUs (AMD EPYC), summing to 42 s.", "BoltzTraP2, band interpolation and search for valleys (12 atoms, 8 bands, 67 irreducible k-points): 2 s on 4 vCPUs (AMD EPYC).", "Together these used 17 vCPU-minutes."]}}